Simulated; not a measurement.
{"formula": "CuZn2MnSe4", "space_group": "I-42m", "property": "band gap", "method": {"name": "HSE06, without phonons or spin–orbit coupling", "program": "dft", "known_error": "In our tests HSE06 and r²SCAN disagreed on which magnets are half-metals, as on Co₂MnSi and Co₂FeSi, and we have no test of one spin's gap against measurement."}, "notes": ["HSE06 exaggerates a metal's splitting of the spins, and can make a half-metal of one that really has no such gap, or no moments.", "The calculation keeps the crystal's symmetry, so it could miss a gap that needs orbitals or charges to order, or atoms to pair.", "The remaining notes are on the crystal's structure and ground state.", "Without a U, r²SCAN can turn an insulating sulfide or selenide with moments into a metal, as r²SCAN did GaV₄S₈ in our tests, though most such metals had no gap in HSE06 either.", "r²SCAN can give a metal moments that are too large, or that the real one lacks, and can choose the wrong order."], "caution": "The crystal's structure or ground state is in some doubt; see the notes after the results.", "values": {"band_gap_eV": 0.0, "gap_of_one_spin_eV": 3.1}, "structure": {"cell": {"a": 5.593, "c": 11.507}, "sites": [["Cu", "2a", 0, 0, 0], ["Zn", "4d", 0, 0.5, 0.25], ["Mn", "2b", 0, 0, 0.5], ["Se", "8i", 0.2436, 0.2436, 0.1247]], "relaxed_in": "r²SCAN", "starting_structure": "a calculated one from the Alexandria database"}, "ground_state": {"method": "r²SCAN", "program": "dft", "energy_above_hull_meV_per_atom": 39, "band_gap_eV": 0.0, "magnetic_order": "ferromagnetic"}, "notes_on_the_results": {"notes": ["It is a half-metal in HSE06: the minority spin has a gap of 3.10 eV, with the Fermi level about 0.6 eV above the gap's lower edge.", "In r²SCAN it is a half-metal too.", "The remaining notes are on the crystal's structure and ground state.", "The Mn ions lie on a symmetry axis and, by a rough count from the net moment, may have their d level partly filled. Uniform strains that split it led to no clearly lower state, but no run started from a Jahn–Teller distortion that alternates from ion to ion. So r²SCAN could have missed a gap that needs such a distortion, or an order of the orbitals or charges."]}, "run_times": {"this_property": ["HSE06 single point with band energies, 2 runs (8 atoms, 75 k-points, bands at 8 k-points, spin-polarised): 4.3 to 5.1 min each on 16 vCPUs (AMD EPYC).", "PBEsol+U single point, 2 runs (8 atoms, 16 k-points, spin-polarised): 8 s each on 4 vCPUs (AMD EPYC).", "PBEsol+U search for the lowest filling of the orbitals (8 atoms, 16 k-points, spin-polarised, light settings): 6 s on 4 vCPUs (AMD EPYC).", "Together these used 2.6 vCPU-hours."]}}